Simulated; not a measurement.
{"formula": "Y2NS", "space_group": "R-3m", "property": "relaxed structure and formation energy", "method": {"name": "r²SCAN", "program": "dft", "known_error": "On compounds other than oxides and halides in our tests, it missed measured formation enthalpies by 0.06 eV per atom and volumes by 1.6% on average. Its competing phases and elements may have used one too. Put on one zero, their energies agreed within 0.13 meV per atom in nine of ten, but about one magnetic run in fifty ended in another state."}, "notes": ["A learned potential took the relaxation's first steps, and DFT finished it. No distortion of lower symmetry was looked for, except any that an order of spins or orbitals brings, so the crystal may be unstable against one.", "The hull is built from a list of measured and predicted phases of these elements, in the same method. Most of those were relaxed by a learned potential and then loosely by DFT, which in a few left the potential's cell as it was.", "In our tests the cohesive energies of 22 transition metals missed by 0.4 eV per atom on average, and a compound carries its elements' errors in proportion.", "The states at the Fermi level are averaged over about 0.1 eV.", "The formation energy is relative to hcp Y (ferromagnetic in r²SCAN, unlike the real metal; the moments lower that metal by about 40 meV per Y atom), N₂ molecules and orthorhombic S₈.", "Our list of phases has no other structure of this formula, so none was compared."], "values": {"formation_energy_eV_per_atom": -2.104, "energy_above_hull_meV_per_atom": 9, "cohesive_energy_eV_per_atom": 6.1, "band_gap_eV": 0.0, "states_at_fermi_level_per_eV_per_atom": 0.31, "unenhanced_sommerfeld_coefficient_mJ_per_K2_per_mol_of_atoms": 0.73, "density_g_per_cm3": 5.24, "volume_Å3_per_atom": 17.72, "magnetic_order": "none", "dimensions_of_bonding": 3, "is_polar": false, "nearest_neighbours_Å": {"Y–N": 2.47, "Y–S": 2.77}, "neighbours": {"Y": "3 N at 2.47 Å, 3 S at 2.77 Å and 9 Y (3 at 3.34 and 6 at 3.63 Å) [YN₃S₃ octahedron, angles 82 to 95°]", "N": "6 Y at 2.47 Å", "S": "6 Y at 2.77 Å"}, "lowest_mixture_of_other_formulas": [{"formula": "Y3N2S", "space_group": "P-3m1", "share_of_atoms": 0.75, "formation_energy_eV_per_atom": -2.062, "structure_is_from": "OQMD"}, {"formula": "YS", "space_group": "Fm-3m", "share_of_atoms": 0.25, "formation_energy_eV_per_atom": -2.264, "structure_is_from": "the Materials Project"}], "energy_above_that_mixture_meV_per_atom": 9}, "structure": {"cell": {"a": 3.626, "c": 18.68}, "sites": [["Y", "6c", 0, 0, 0.2636], ["N", "3a", 0, 0, 0], ["S", "3b", 0, 0, 0.5]], "relaxed_in": "r²SCAN", "before_relaxation": {"source": "a calculated one from the Alexandria database", "space_group": "R-3m", "cell": {"a": 3.632, "c": 18.839}, "sites": [["Y", "6c", 0, 0, 0.2637], ["N", "3a", 0, 0, 0], ["S", "3b", 0, 0, 0.5]]}}, "notes_on_the_results": {"notes": ["Through its 3 N and 3 S, Y shares edges with 12 Y, and corners with 6 Y (Y–N/S–Y 180°).", "The relaxed crystal is itself among the listed phases, one from Alexandria.", "No lower state came from starting with parallel spins."]}, "run_times": {"relaxation_and_ground_state": ["The learned potential PET-MAD, first guess at the structure, which DFT may not use (4 atoms): 16 s on 4 vCPUs (Intel Xeon).", "r²SCAN single point, 4 runs (4 atoms): from 4 s (500 k-points, light settings) to 5 s (500 k-points, spin-polarised, light settings) on 4 vCPUs, summing to 18 s.", "r²SCAN relaxation, 2 runs (4 atoms, 5 steps): 9 s (500 k-points) and 13 s (2,916 k-points) on 4 vCPUs (Intel Xeon).", "r²SCAN single point with band energies (4 atoms, 784 k-points, bands at 300 k-points): 3 s on one H100 GPU.", "Together these used 3.7 vCPU-minutes and 3 s of an H100."]}}